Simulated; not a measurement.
{"formula": "NaCaSmBr6", "space_group": "P-31c", "property": "effective masses", "method": {"name": "r²SCAN+rVV10 without spin–orbit coupling or phonons, as the bare bands' conductivity masses, averaged over each edge's carriers at 300 K", "program": "Our DFT code and BoltzTraP2 26.3.1", "known_error": "We have no test with 4f electrons in the core, and in our tests against HSE06 with spin–orbit coupling, r²SCAN's mean masses were 8% off for the electrons of 12 semiconductors and 13% off for the holes of nine, which were mostly too light."}, "notes": ["A carrier's mass is the harmonic mean over directions.", "The distance to the next band is the least at one k-point, among the states within 0.1 eV of the edge.", "Real 4f levels, which are left out, can lie within the gap, and then take the place of a band edge.", "The remaining notes are on the crystal's structure and ground state.", "Sm is calculated as trivalent, with its 4f electrons held in the core, so their moment and levels are left out. Its PAW file is pslibrary's, regenerated with an added f projector that was set by agreement with VASP.", "Sm's empty 4f level may really lie below the conduction band, and narrow the gap.", "The gap in r²SCAN+rVV10 is usually too narrow, unless a real 4f level lies inside it."], "structure": {"cell": {"a": 7.251, "c": 12.828}, "sites": [["Na", "2b", 0, 0, 0], ["Ca", "2c", "1/3", "2/3", 0.25], ["Sm", "2d", "2/3", "1/3", 0.25], ["Br", "12i", 0.0029, 0.3477, 0.6247]], "relaxed_in": "r²SCAN+rVV10", "starting_structure": "a calculated one from the Alexandria database"}, "values": {"electron_mass_mₑ": 1.7, "electron_masses_by_direction_mₑ": {"in the ab plane": 1.2, "along c": 5.2}, "electron_density_of_states_mass_mₑ": 4.1, "effective_density_of_conduction_states_at_300_K_per_cm3": 2.1e+20, "conduction_bottom_at": "M", "distance_to_the_next_conduction_band_eV": 0.0, "hole_mass_mₑ": 1.7, "hole_masses_by_direction_mₑ": {"in the ab plane": 5.5, "along c": 0.73}, "hole_density_of_states_mass_mₑ": 2.5, "effective_density_of_valence_states_at_300_K_per_cm3": 9.7e+19, "valence_top_at": "Γ", "distance_to_the_next_valence_band_eV": 0.05}, "ground_state": {"method": "r²SCAN+rVV10", "program": "our DFT code", "energy_above_hull_meV_per_atom": 22, "magnetic_order_without_4f_moments": "none"}, "run_times": {"this_property": ["Our DFT code, r²SCAN+rVV10 single point with band energies, 5 runs (18 atoms, 32 k-points): from 15 s (bands at 24 k-points) to 49 s (bands at 320 k-points) on 16 vCPUs (Intel Xeon), summing to 2.7 min.", "BoltzTraP2, band interpolation and Boltzmann transport (18 atoms, 16 bands, 385 irreducible k-points): 6 s on 4 vCPUs (AMD EPYC).", "Together these used 44 vCPU-minutes."]}}